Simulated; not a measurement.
{"formula": "TiTe3", "space_group": "P2_1/m", "property": "orbital make-up of the electronic states", "method": {"name": "r²SCAN+rVV10, with Löwdin's projections of the states", "program": "our DFT code", "known_error": "In our tests on 61 crystals, our DFT code and VASP agreed within 0.05 eV on a centre and 1 point on a share nine times in ten, but another choice of orbitals often changes a share by 10 to 60% of itself, and typically moves a centre by 0.1 eV, or by 0.3 for an early metal's d and 0.7 for a metal's p."}, "notes": ["Our DFT code projects the states on free atoms' orbitals, made orthogonal by Löwdin's method, and our own script averages over energy, so counts and shares are approximate.", "A shell's centre is the mean energy of the middle 80% of its filled states, over all its element's atoms, and its marks are the means around their 10% and 90% points. Its count includes its share of the bonds, so a formally empty shell has one too.", "Energies are from the Fermi level, and states are counted down to −17 eV. A shell may have gaps between its marks, so its centre is a mean and needn't be a level. Weight in a distant band can pull a mark far out, and the centre too.", "Densities of states are of both spins, and are converged to about 5%, except beside narrow peaks and in dips. Those at the Fermi level are averaged over about 0.1 eV, so beside a steep edge they take in its tail.", "The rest of the states lies in shells that aren't named, such as most elements' outer s, or in no orbital, as between the atoms. Most metals' empty p shells aren't projected on, so their neighbours' counts and shares take in part of that weight.", "These states are calculated without spin–orbit coupling, which would split Te 5p."], "values": {"filled_shells": {"Ti 3d": {"electrons_per_atom": 2.9, "centre_eV": -1.97, "lower_mark_eV": -5.7, "upper_mark_eV": -0.6}, "Te 5s": {"electrons_per_atom": 1.9, "centre_eV": -11.31, "lower_mark_eV": -13.0, "upper_mark_eV": -7.2}, "Te 5p": {"electrons_per_atom": 4.2, "centre_eV": -2.98, "lower_mark_eV": -5.8, "upper_mark_eV": -1.0}}, "states_at_the_fermi_level_per_eV_per_atom": 0.34, "mean_states_per_eV_per_atom_in_ranges_from_the_fermi_level": {"−1.5 to 0 eV": 0.68, "−0.3 to 0 eV": 0.3, "0 to 0.3 eV": 0.34, "0 to 1.5 eV": 0.7}, "shares_at_the_fermi_level_percent": {"Te 5p": 64, "Ti 3d": 29, "Te 5s": 3, "the rest": 3}, "states_at_the_fermi_level_per_eV_per_atom_of_its_element": {"Ti 3d": 0.39, "Te 5s": 0.015, "Te 5p": 0.29}}, "structure": {"cell": {"a": 5.885, "b": 3.749, "c": 9.993, "beta": 98.53}, "sites": [["Ti", "2e", 0.2145, 0.25, 0.3325], ["Te", "2e", 0.0676, 0.25, 0.8238], ["Te", "2e", 0.5949, 0.25, 0.8334], ["Te", "2e", 0.7338, 0.25, 0.4524]], "relaxed_in": "r²SCAN+rVV10", "starting_structure": "a calculated one from the Alexandria database"}, "ground_state": {"method": "r²SCAN+rVV10", "program": "our DFT code", "energy_above_hull_meV_per_atom": 40, "magnetic_order": "none"}, "notes_on_the_results": {"notes": ["Within 1.5 eV of the Fermi level the density of states, per eV and atom and averaged over about 0.1 eV, is highest (1.69) at the upper end of that range. Within 1.5 eV of the Fermi level it is lowest (0.29) at +0.30 eV."]}, "run_times": {"this_property": ["Our DFT code, r²SCAN+rVV10 single point with density of states (8 atoms, 240 k-points, 1,386-point k-mesh for the density of states): 33 s on 16 vCPUs (AMD EPYC)."]}}